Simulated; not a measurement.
{"formula": "Ba2SrNp3N8", "space_group": "R3m", "property": "orbital make-up of the electronic states", "method": {"name": "r²SCAN, with Löwdin's projections of the states", "program": "our DFT code", "known_error": "In our tests on 61 crystals, our DFT code and VASP agreed within 0.05 eV on a centre and 1 point on a share nine times in ten, but another choice of orbitals often changes a share by 10 to 60% of itself, and typically moves a centre by 0.1 eV, or by 0.3 for an early metal's d and 0.7 for a metal's p."}, "notes": ["Our DFT code projects the states on free atoms' orbitals, made orthogonal by Löwdin's method, and our own script averages over energy, so counts and shares are approximate.", "A shell's centre is the mean energy of the middle 80% of its filled states, over all its element's atoms, and its marks are the means around their 10% and 90% points. Its count includes its share of the bonds, so a formally empty shell has one too.", "What a shell has below the lowest energy that is counted, as in the 2s bands of N, O and F, is left out, so its count can be short.", "Energies are from the valence-band top, and states are counted down to −12 eV, or −17 for Ba 5p. A shell may have gaps between its marks, so its centre is a mean and needn't be a level. Weight in a distant band can pull a mark far out, and the centre too.", "In reality the 5f states of Np are much changed by spin–orbit coupling and by correlation, which are left out, so their figures are only a rough guide.", "The shares of the highest filled and the lowest empty state are means over any states that are degenerate with them. Those within 0.3 eV can differ, since a flatter band nearby can outweigh that state.", "The rest of the states lies in shells that aren't named, such as most elements' outer s, or in no orbital, as between the atoms. Most metals' empty p shells aren't projected on, so their neighbours' counts and shares take in part of that weight.", "The empty d shells of Ba and Sr are projected on for the shares, and not for the counts.", "The d shells of Ba, Sr and Np are wide enough to take in part of the neighbours' states, so their weight in the filled states can be too high.", "These states are calculated without spin–orbit coupling, which would split Ba 5p.", "The remaining notes are on the crystal's structure and ground state.", "A partly filled 5f shell has several states in r²SCAN, and a calculation can end in one that is up to 0.1 eV per atom above the lowest, with another gap and another ranking of the magnetic orders.", "The ground state's moments on neptunium are the spins alone, without the orbital moments that spin–orbit coupling brings. The real moments on neptunium, and their order, may be quite different, or they may vanish.", "r²SCAN puts the filled 5f levels of neptunium too high and the empty ones too low, so the real gap may be much wider than r²SCAN's.", "With spin–orbit coupling a gap in r²SCAN is usually too narrow, so it needn't be nearer the real one than the gap without.", "r²SCAN can choose the wrong magnetic order, or give one to a crystal that really has none."], "caution": "The crystal's structure or ground state is in some doubt; see the notes after the results.", "values": {"filled_shells": {"Ba 5p": {"electrons_per_atom": 5.9, "centre_eV": -12.08, "lower_mark_eV": -13.4, "upper_mark_eV": -9.8}, "Np 6d": {"electrons_per_atom": 2.0, "centre_eV": -2.77, "lower_mark_eV": -6.8, "upper_mark_eV": -1.3}, "Np 5f": {"electrons_per_atom": 3.8, "centre_eV": -1.17, "lower_mark_eV": -2.6, "upper_mark_eV": -0.1}, "N 2p": {"electrons_per_atom": 3.9, "centre_eV": -1.98, "lower_mark_eV": -3.4, "upper_mark_eV": -0.8}}, "shares_within_0.3_eV_of_the_valence_band_top_percent": {"Np 5f": 72, "N 2p": 22, "Np 6d": 1, "Ba 5d": 1, "the rest": 3}, "shares_within_0.3_eV_of_the_conduction_band_bottom_percent": {"Np 5f": 86, "N 2p": 5, "Ba 5d": 3, "Np 6d": 3, "Sr 4d": 2, "the rest": 2}, "shares_of_the_highest_filled_state_percent": {"Np 5f": 53, "N 2p": 40, "Np 6d": 3, "Sr 4d": 1, "the rest": 4}, "shares_of_the_lowest_empty_state_percent": {"Np 5f": 91, "Ba 5d": 3, "N 2p": 2, "Np 6d": 1, "Sr 4d": 1, "the rest": 1}, "other_spins_edge_below_the_valence_band_top_eV": 0.02, "other_spins_edge_above_the_conduction_band_bottom_eV": 0.16, "top_and_bottom_have_opposite_spins": false}, "structure": {"cell": {"a": 6.98, "c": 18.826}, "sites": [["Ba", "3a", 0, 0, 0], ["Ba", "3a", 0, 0, 0.3812], ["Sr", "3a", 0, 0, 0.5976], ["Np", "9b", 0.1666, 0.8334, 0.8333], ["N", "3a", 0, 0, 0.2241], ["N", "3a", 0, 0, 0.7754], ["N", "9b", 0.1413, 0.8587, 0.1129], ["N", "9b", 0.1928, 0.8072, 0.5551]], "relaxed_in": "r²SCAN", "starting_structure": "a calculated one from the Alexandria database"}, "ground_state": {"method": "r²SCAN", "program": "our DFT code", "energy_above_hull_meV_per_atom": 79, "magnetic_order": "ferrimagnetic", "kind_of_order_is_decided_in_this_method": false}, "notes_on_the_results": {"notes": ["The highest energy at which Ba 5p holds most of the states is −11.58 eV, with no empty range between that and the next filled states.", "The remaining notes are on the crystal's structure and ground state.", "The magnetic order is undecided, since the lowest states are too close to rank with confidence."]}, "run_times": {"this_property": ["Our DFT code, r²SCAN single point with density of states, 2 runs (14 atoms, 5×5×5 k-mesh, 10×10×10 k-mesh for the density of states, spin-polarised): 4.2 to 7.0 min each on 16 vCPUs (Intel Xeon).", "Of these, the runs added for the analysis of the shells (methods run: r²SCAN) used 1.9 vCPU-hours.", "Of these, the runs added for the analysis of the band edges (methods run: r²SCAN) used 67 vCPU-minutes.", "A calculation may also rest on runs that weren't added for it."]}}